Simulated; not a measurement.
{"formula": "LaAu2Sn", "space_group": "Fm-3m", "property": "Bader charges", "method": {"name": "r²SCAN, with Bader's analysis of the density", "program": "our DFT code", "known_error": "In our tests on over 100 crystals, our DFT code's and VASP's mean charges of an element differed by 0.01 e in the median, and by about 0.3 e at most, in perchlorates, where our DFT code's match a calculation with all the electrons."}, "notes": ["A Bader charge is not an oxidation state: in a salt it's usually smaller, and in an alloy it also counts how the atoms share the space.", "Our own script averages the atoms' charges, and gives any maximum of the density on a bond between two like atoms of a non-metal or metalloid to those atoms.", "Electrons between the atoms, as in an electride, count as an atom's unless the density has a maximum there.", "The values leave out spin–orbit coupling."], "values": {"mean_charges_e": {"La": 1.63, "Au": -0.91, "Sn": 0.18}, "mean_basin_volumes_Å3": {"La": 20.2, "Au": 25.3, "Sn": 23.5}}, "structure": {"cell": {"a": 7.225}, "sites": [["La", "4a", 0, 0, 0], ["Au", "8c", 0.25, 0.25, 0.25], ["Sn", "4b", 0.5, 0.5, 0.5]], "relaxed_in": "r²SCAN", "starting_structure": "a calculated one from the Materials Project"}, "ground_state": {"method": "r²SCAN", "program": "our DFT code", "energy_above_hull_meV_per_atom": 42, "magnetic_order": "none"}, "notes_on_the_results": {"notes": ["The remaining notes are on the crystal's structure and ground state.", "Another structure of this formula, one from OQMD in space group P6_3/mmc, lies 41 meV per atom below the crystal."]}, "run_times": {"this_property": ["Our DFT code, r²SCAN single point with Bader charges (4 atoms, 13×13×13 k-mesh): 21 s on 4 vCPUs (Intel Xeon)."]}}